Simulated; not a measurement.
{"formula": "Na3VB6O13", "space_group": "P2_12_12_1", "property": "relaxed structure and ground state", "method": {"name": "r²SCAN", "program": "dft", "in_general": "The crystal is relaxed with density functional theory in a plane-wave PAW code, using r²SCAN, a meta-GGA functional, with spin. DFT starts from a learned potential's guess (PET-MAD or PET-OMat) where that lies near the starting structure, and from the starting structure too where the guess goes far. A few collinear magnetic orders are tried wherever a moment survives, and the relaxation keeps the starting symmetry unless such an order lowers it. All this is at 0 K, for perfectly ordered crystals, without zero-point energy, spin–orbit coupling, a Hubbard U or long-range dispersion forces."}, "values": {"volume_Å3_per_atom": 10.56, "density_g_per_cm3": 2.69, "formation_energy_eV_per_atom": -2.549, "cohesive_energy_eV_per_atom": 6.11, "band_gap_eV": 3.85, "least_direct_gap_eV": 3.85, "magnetic_order": "none"}, "structure": {"cell": {"a": 7.657, "b": 10.181, "c": 12.463}, "sites": [["Na", "4a", 0.1306, 0.0046, 0.0196], ["Na", "4a", 0.2326, 0.291, 0.2638], ["Na", "4a", 0.243, 0.7261, 0.2621], ["V", "4a", 0.0502, 0.989, 0.7466], ["B", "4a", 0.0327, 0.6299, 0.0778], ["B", "4a", 0.033, 0.3707, 0.0767], ["B", "4a", 0.094, 0.0014, 0.2741], ["B", "4a", 0.1972, 0.2739, 0.5056], ["B", "4a", 0.1997, 0.7261, 0.5047], ["B", "4a", 0.2258, 0.5015, 0.9424], ["O", "4a", 0.0259, 0.8439, 0.8027], ["O", "4a", 0.0293, 0.1174, 0.3111], ["O", "4a", 0.0436, 0.0992, 0.8432], ["O", "4a", 0.0353, 0.8846, 0.3138], ["O", "4a", 0.1066, 0.8395, 0.497], ["O", "4a", 0.1117, 0.5003, 0.0414], ["O", "4a", 0.1138, 0.1574, 0.4916], ["O", "4a", 0.122, 0.5169, 0.8442], ["O", "4a", 0.1561, 0.3856, 0.4484], ["O", "4a", 0.1663, 0.7285, 0.0761], ["O", "4a", 0.1696, 0.2737, 0.0794], ["O", "4a", 0.1746, 0.6207, 0.4372], ["O", "4a", 0.2243, 0.0013, 0.1978]], "relaxed_in": "r²SCAN", "starting_structure": "a measured one from the Crystallography Open Database", "before_relaxation": {"space_group": "P2_12_12_1", "cell": {"a": 7.736, "b": 10.188, "c": 12.57}, "sites": [["Na", "4a", 0.1306, 0.0018, 0.0246], ["Na", "4a", 0.2315, 0.2884, 0.2622], ["Na", "4a", 0.236, 0.721, 0.2615], ["V", "4a", 0.0479, 0.9927, 0.7483], ["B", "4a", 0.0315, 0.6298, 0.0751], ["B", "4a", 0.0324, 0.3701, 0.0746], ["B", "4a", 0.096, 0.0005, 0.2776], ["B", "4a", 0.1987, 0.2742, 0.5053], ["B", "4a", 0.1994, 0.726, 0.5051], ["B", "4a", 0.225, 0.5015, 0.9411], ["O", "4a", 0.0269, 0.8519, 0.8116], ["O", "4a", 0.0315, 0.117, 0.3147], ["O", "4a", 0.0365, 0.1083, 0.8386], ["O", "4a", 0.0358, 0.884, 0.3163], ["O", "4a", 0.108, 0.8393, 0.4981], ["O", "4a", 0.11, 0.4998, 0.0392], ["O", "4a", 0.1118, 0.1585, 0.4954], ["O", "4a", 0.124, 0.5103, 0.8428], ["O", "4a", 0.1614, 0.3841, 0.4459], ["O", "4a", 0.1652, 0.7283, 0.0754], ["O", "4a", 0.1669, 0.2728, 0.077], ["O", "4a", 0.1709, 0.6195, 0.4392], ["O", "4a", 0.2247, 0.0007, 0.2017]]}}, "measured": ["The calculation began from the structure of COD 4502270 (Fan et al., Crystal Growth & Design, 2009, doi:10.1021/cg900877h)."], "notes_on_the_results": {"notes": ["Relaxed Na₃VB₆O₁₃: space group P2_12_12_1, 92 atoms in the primitive cell, 10.56 Å³ per atom, 2.69 g/cm³", "Neighbours: Na1 has 8 O at 2.33 to 2.91 Å [1 more O at 3.26 Å]. Na2 has 7 O (6 at 2.35 to 2.56 and 1 at 2.95 Å) [1 more O at 3.06 Å]. Na3 has 8 O at 2.36 to 2.92 Å [1 more O at 3.32 Å]. V has 4 O (2 at 1.65, 1 at 1.76 and 1 at 1.83 Å) [VO₄ tetrahedron, uneven bonds, angles 104 to 119°]. B1, B2 and B6 have 4 O at 1.43 to 1.52 Å. B3, B4 and B5 have 3 O at 1.36 to 1.38 Å. O1 has 1 V at 1.65 Å and 2 Na at 2.35 and 2.42 Å. O2, O4, O9 and O12 have 2 B at 1.36 to 1.47 Å (121 to 124° apart) and 2 Na at 2.36 to 2.67 Å. O3 has 1 V at 1.65 Å and 3 Na (1 at 2.49, 1 at 2.62 and 1 at 2.95 Å). O5 and O7 have 2 B at 1.36 to 1.44 Å (128° apart) and 1 Na at 2.58 Å. O6 has 3 B (1 at 1.51 and 2 at 1.52 Å). O8 and O13 have 1 B at 1.38 to 1.47 Å, 1 V at 1.76 to 1.83 Å (B–O–V 117 to 158°) and 2 Na (1 at 2.33 to 2.46 and 1 at 2.87 to 2.92 Å). O10 and O11 have 2 B at 1.37 to 1.44 Å (121 to 123° apart) and 2 Na (1 at 2.35 to 2.39 and 1 at 2.86 to 2.91 Å). The shortest Na–B distance is 2.90 Å, Na–V 3.22 Å and Na–Na 3.72 Å.", "DFT ends in this structure both from the starting structure and from a learned potential's guess.", "Formation energy: −2.549 eV per atom, from bcc Na (space group Im-3m), bcc V (space group Im-3m), α-rhombohedral B (space group R-3m) and O₂ molecules.", "Magnetism: no moments survive from a start with parallel spins.", "Band gap (r²SCAN): 3.85 eV, direct, at Γ."]}, "run_times": {"this_calculation": ["The learned potential PET-OMat, first guess at the structure, which DFT may not use (92 atoms): 46 s on 4 vCPUs (AMD EPYC).", "r²SCAN single point, 3 runs (92 atoms): from 39 s (12 k-points, spin-polarised) to 50 s (54 k-points) on 16 vCPUs, summing to 2.3 min.", "r²SCAN relaxation, 2 runs (92 atoms): 25 s (8 k-points, 6 steps) and 47 s (12 k-points, 8 steps) on 16 vCPUs (AMD EPYC).", "r²SCAN single point with band energies, 2 runs (92 atoms, 12 k-points): 20 s (bands at 4 k-points) and 73 s (bands at 45 k-points) on 16 vCPUs (AMD EPYC).", "Together these used 84 vCPU-minutes."]}}